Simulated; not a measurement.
{"series": "Ions by the loss of Cp from MCp(NH2)2, in the gas", "what_changes": "the central atom, M", "about": "These values are gathered from the members' own records, and the series may have further members that aren't given here. A pair of members is compared in the methods that have both. The methods disagree on it if two put it in opposite orders, each by more than any stated margin, and it's otherwise too close to tell if one is within that margin. Signs are counted likewise. A percentage is null where the mean size is within the margin. Agreement between methods doesn't show that they're right.", "quantities": [{"quantity": "the threshold at 0 K of dissociative attachment, with the electron on what is lost, in eV", "methods_and_checks": ["A threshold is the least energy that an electron has to bring for the parts at rest, with no barrier or resonance calculated, and a negative one means that the step gives out energy. Single points in PySCF, in a triple-zeta basis with diffuse functions (quadruple zeta for CCSD(T)), on ωB97X-D3(BJ) structures, with a shared spin–orbit shift and, unless the value is vertical, zero-point energy. A member may never have been made. Each ion has the lowest form that any start reached. Other isomers weren't searched for, and may lie lower. Thresholds of attachment aren't checked against measurements."], "members": [{"member": "e⁻ + TiCp(NH2)2 → Ti(NH2)2 + Cp⁻", "ωB97M-V": 2.43, "PBE0-D3(BJ)": 2.41, "r²SCAN-D4": 2.41, "B2GP-PLYP-D3(BJ)": 2.51, "CCSD(T)": 2.69}, {"member": "e⁻ + ZrCp(NH2)2 → Zr(NH2)2 + Cp⁻", "note": "The methods disagree on the spin of Zr(NH2)2: the triplet is lower in PBE0-D3(BJ) and r²SCAN-D4, by up to 0.05 eV. The relaxed Zr(NH2)2 is taken as the singlet in every method. In ωB97M-V, Zr(NH2)2 is a mixture of spins (⟨S²⟩ is 0.58, against 0.00 for a pure singlet), and no energy is corrected for that.", "ωB97M-V": 2.82, "PBE0-D3(BJ)": 2.8, "r²SCAN-D4": 2.74, "B2GP-PLYP-D3(BJ)": 2.95, "CCSD(T)": 2.88}, {"member": "e⁻ + HfCp(NH2)2 → Hf(NH2)2 + Cp⁻", "ωB97M-V": 2.45, "PBE0-D3(BJ)": 2.63, "r²SCAN-D4": 2.9, "B2GP-PLYP-D3(BJ)": 2.57, "CCSD(T)": 2.39}, {"member": "e⁻ + MoCp(NH2)2 → Mo(NH2)2 + Cp⁻", "note": "The doublet of MoCp(NH2)2 lies too close to its quartet to be sure of its spin. ", "ωB97M-V": 1.67, "PBE0-D3(BJ)": 1.6, "r²SCAN-D4": 1.56, "B2GP-PLYP-D3(BJ)": 1.73, "CCSD(T)": 1.69}], "agreement": {"margin": 0.05, "all methods": {"on_each_member's_sign": {"agree": 4, "disagree": 0}, "on_each_pair's_order": {"agree": 4, "disagree": 2}}, "PBE0-D3(BJ) against ωB97M-V": {"on_each_member's_sign": {"agree": 4, "disagree": 0}, "on_each_pair's_order": {"agree": 5, "disagree": 0, "too_close_to_tell": 1}, "mean_difference": 0.0175, "mean_absolute_difference_as_percent_of_the_mean_size": 3.1, "mean_absolute_difference_in_changes_between_members_as_percent_of_their_mean_size": 21.6}, "r²SCAN-D4 against ωB97M-V": {"on_each_member's_sign": {"agree": 4, "disagree": 0}, "on_each_pair's_order": {"agree": 4, "disagree": 1, "too_close_to_tell": 1}, "mean_difference": 0.06, "mean_absolute_difference_as_percent_of_the_mean_size": 7.0, "mean_absolute_difference_in_changes_between_members_as_percent_of_their_mean_size": 50.1}, "B2GP-PLYP-D3(BJ) against ωB97M-V": {"on_each_member's_sign": {"agree": 4, "disagree": 0}, "on_each_pair's_order": {"agree": 5, "disagree": 0, "too_close_to_tell": 1}, "mean_difference": 0.0975, "mean_absolute_difference_as_percent_of_the_mean_size": 4.2, "mean_absolute_difference_in_changes_between_members_as_percent_of_their_mean_size": 7.2}, "CCSD(T) against ωB97M-V": {"on_each_member's_sign": {"agree": 4, "disagree": 0}, "on_each_pair's_order": {"agree": 5, "disagree": 0, "too_close_to_tell": 1}, "mean_difference": 0.07, "mean_absolute_difference_as_percent_of_the_mean_size": 4.3, "mean_absolute_difference_in_changes_between_members_as_percent_of_their_mean_size": 28.8}}}, {"quantity": "the threshold at 0 K of dissociative ionisation, in eV", "methods_and_checks": ["A threshold is the least energy that an electron has to bring for the parts at rest, with no barrier or resonance calculated, and a negative one means that the step gives out energy. Single points in PySCF, in a triple-zeta basis with diffuse functions (quadruple zeta for CCSD(T)), on ωB97X-D3(BJ) structures, with a shared spin–orbit shift and, unless the value is vertical, zero-point energy. A member may never have been made. Each ion has the lowest form that any start reached. Other isomers weren't searched for, and may lie lower. The check that follows covers only the members that are marked as within it. On 16 measured thresholds of dissociative ionisation (of halomethanes, three hydrides and three carbonyls), ωB97M-V is off by a mean of 0.25 eV (2.1%), which passes the limit of 3% that was set beforehand, as do its trends."], "members": [{"member": "e⁻ + TiCp(NH2)2 → Ti(NH2)2⁺ + Cp + 2 e⁻", "note": "ωB97M-V is 0.35 eV from CCSD(T) for this value, so the main value is unsure.", "ωB97M-V": 10.54, "PBE0-D3(BJ)": 10.48, "r²SCAN-D4": 10.45, "B2GP-PLYP-D3(BJ)": 10.69, "CCSD(T)": 10.89}, {"member": "e⁻ + ZrCp(NH2)2 → Zr(NH2)2⁺ + Cp + 2 e⁻", "ωB97M-V": 10.58, "PBE0-D3(BJ)": 10.46, "r²SCAN-D4": 10.34, "B2GP-PLYP-D3(BJ)": 10.7, "CCSD(T)": 10.74}, {"member": "e⁻ + HfCp(NH2)2 → Hf(NH2)2⁺ + Cp + 2 e⁻", "ωB97M-V": 10.6, "PBE0-D3(BJ)": 10.46, "r²SCAN-D4": 10.47, "B2GP-PLYP-D3(BJ)": 10.67, "CCSD(T)": 10.67}, {"member": "e⁻ + MoCp(NH2)2 → Mo(NH2)2⁺ + Cp + 2 e⁻", "note": "The doublet of MoCp(NH2)2 lies too close to its quartet to be sure of its spin. ", "ωB97M-V": 10.29, "PBE0-D3(BJ)": 10.15, "r²SCAN-D4": 10.03, "B2GP-PLYP-D3(BJ)": 10.36, "CCSD(T)": 10.4}], "agreement": {"margin": 0.05, "all methods": {"on_each_member's_sign": {"agree": 4, "disagree": 0}, "on_each_pair's_order": {"agree": 3, "disagree": 2, "too_close_to_tell": 1}}, "PBE0-D3(BJ) against ωB97M-V": {"on_each_member's_sign": {"agree": 4, "disagree": 0}, "on_each_pair's_order": {"agree": 3, "disagree": 0, "too_close_to_tell": 3}, "mean_difference": -0.115, "mean_absolute_difference_as_percent_of_the_mean_size": 1.1, "mean_absolute_difference_in_changes_between_members_as_percent_of_their_mean_size": 26.8}, "r²SCAN-D4 against ωB97M-V": {"on_each_member's_sign": {"agree": 4, "disagree": 0}, "on_each_pair's_order": {"agree": 3, "disagree": 0, "too_close_to_tell": 3}, "mean_difference": -0.18, "mean_absolute_difference_as_percent_of_the_mean_size": 1.7, "mean_absolute_difference_in_changes_between_members_as_percent_of_their_mean_size": 63.9}, "B2GP-PLYP-D3(BJ) against ωB97M-V": {"on_each_member's_sign": {"agree": 4, "disagree": 0}, "on_each_pair's_order": {"agree": 3, "disagree": 0, "too_close_to_tell": 3}, "mean_difference": 0.103, "mean_absolute_difference_as_percent_of_the_mean_size": 1.0, "mean_absolute_difference_in_changes_between_members_as_percent_of_their_mean_size": 29.9}, "CCSD(T) against ωB97M-V": {"on_each_member's_sign": {"agree": 4, "disagree": 0}, "on_each_pair's_order": {"agree": 3, "disagree": 1, "too_close_to_tell": 2}, "mean_difference": 0.173, "mean_absolute_difference_as_percent_of_the_mean_size": 1.6, "mean_absolute_difference_in_changes_between_members_as_percent_of_their_mean_size": 91.8}}}, {"quantity": "the threshold at 0 K of dissociative attachment, with the electron on what remains, in eV", "methods_and_checks": ["A threshold is the least energy that an electron has to bring for the parts at rest, with no barrier or resonance calculated, and a negative one means that the step gives out energy. Single points in PySCF, in a triple-zeta basis with diffuse functions (quadruple zeta for CCSD(T)), on ωB97X-D3(BJ) structures, with a shared spin–orbit shift and, unless the value is vertical, zero-point energy. A member may never have been made. Each ion has the lowest form that any start reached. Other isomers weren't searched for, and may lie lower. Thresholds of attachment aren't checked against measurements."], "members": [{"member": "e⁻ + TiCp(NH2)2 → Ti(NH2)2⁻ + Cp", "note": "In the reference determinant of CCSD(T), Ti(NH2)2⁻ is a mixture of spins (⟨S²⟩ is 1.18, against 0.75 for a pure doublet), which makes CCSD(T) and B2GP-PLYP-D3(BJ) less sure.", "ωB97M-V": 3.79, "PBE0-D3(BJ)": 3.82, "r²SCAN-D4": 3.82, "B2GP-PLYP-D3(BJ)": 4.05, "CCSD(T)": 3.97}, {"member": "e⁻ + ZrCp(NH2)2 → Zr(NH2)2⁻ + Cp", "note": "In the reference determinant of B2GP-PLYP-D3(BJ), Zr(NH2)2⁻ is a mixture of spins (⟨S²⟩ is 0.95, against 0.75 for a pure doublet), which makes B2GP-PLYP-D3(BJ) less sure.", "ωB97M-V": 4.11, "PBE0-D3(BJ)": 4.08, "r²SCAN-D4": 4.02, "B2GP-PLYP-D3(BJ)": 4.28, "CCSD(T)": 4.07}, {"member": "e⁻ + HfCp(NH2)2 → Hf(NH2)2⁻ + Cp", "ωB97M-V": 4.19, "PBE0-D3(BJ)": 4.15, "r²SCAN-D4": 4.16, "B2GP-PLYP-D3(BJ)": 4.33, "CCSD(T)": 4.09}, {"member": "e⁻ + MoCp(NH2)2 → Mo(NH2)2⁻ + Cp", "note": "The doublet of MoCp(NH2)2 lies too close to its quartet to be sure of its spin. Its own record has more doubts.", "ωB97M-V": 2.91, "PBE0-D3(BJ)": 3.04, "r²SCAN-D4": 2.99, "B2GP-PLYP-D3(BJ)": 3.15, "CCSD(T)": 2.93}], "agreement": {"margin": 0.05, "all methods": {"on_each_member's_sign": {"agree": 4, "disagree": 0}, "on_each_pair's_order": {"agree": 5, "disagree": 0, "too_close_to_tell": 1}}, "PBE0-D3(BJ) against ωB97M-V": {"on_each_member's_sign": {"agree": 4, "disagree": 0}, "on_each_pair's_order": {"agree": 6, "disagree": 0}, "mean_difference": 0.0225, "mean_absolute_difference_as_percent_of_the_mean_size": 1.5, "mean_absolute_difference_in_changes_between_members_as_percent_of_their_mean_size": 13.7}, "r²SCAN-D4 against ωB97M-V": {"on_each_member's_sign": {"agree": 4, "disagree": 0}, "on_each_pair's_order": {"agree": 6, "disagree": 0}, "mean_difference": -0.0025, "mean_absolute_difference_as_percent_of_the_mean_size": 1.5, "mean_absolute_difference_in_changes_between_members_as_percent_of_their_mean_size": 13.7}, "B2GP-PLYP-D3(BJ) against ωB97M-V": {"on_each_member's_sign": {"agree": 4, "disagree": 0}, "on_each_pair's_order": {"agree": 5, "disagree": 0, "too_close_to_tell": 1}, "mean_difference": 0.202, "mean_absolute_difference_as_percent_of_the_mean_size": 5.4, "mean_absolute_difference_in_changes_between_members_as_percent_of_their_mean_size": 10.3}, "CCSD(T) against ωB97M-V": {"on_each_member's_sign": {"agree": 4, "disagree": 0}, "on_each_pair's_order": {"agree": 5, "disagree": 0, "too_close_to_tell": 1}, "mean_difference": 0.015, "mean_absolute_difference_as_percent_of_the_mean_size": 2.3, "mean_absolute_difference_in_changes_between_members_as_percent_of_their_mean_size": 21.6}}}]}